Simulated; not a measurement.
{"material": "amorphous Sb₂₇P₇Te₆₆", "family": "selector and phase-change alloys", "design": {"base": "Te", "second": "P", "second_percent": 7, "third": "Sb", "third_percent": 27, "fourth": null, "fourth_percent": 0}, "nominal_atomic_percent": {"P": 7.0, "Sb": 27.0, "Te": 66.0}, "method": "One cell of this glass, which learned potentials quenched from the melt and DFT then relaxed. One cell's values scatter about the glass's. The melts were cooled under a load, which was chosen to bring six trial glasses near their measured densities. So fast a quench leaves more disorder than a real glass has, and the composition may really crystallise or unmix. VASP then calculated the cells in r²SCAN+rVV10 at one k-point, without spin. A cell counts as relaxed if no force is over 0.15 eV/Å. A learned potential proposes how the ions follow a strain or a field, and directions in which it slides are pinned. That can leave one cell's modulus a fifth too high. The moduli are Voigt's averages, an upper bound. Neighbours are counted within 0.4 Å of the sum of their covalent radii but not across four-membered rings, and their means are over the atoms. The mean bond length averages each kind of bond's median. The formation energy is from the elements' crystals and molecules, whose runs had their own cutoff and k-meshes, with no correction. The electrons' responses are plain r²SCAN's. The spectrum is of independent electrons on a finer mesh, with the empty bands raised by HSE06's shift. Tauc's line is fitted where α is 100,000 to 400,000 per cm. The index is at 1550 nm, from that spectrum alone. The index leaves out the defects' absorption, below the Tauc gap or under 0.25 eV in r²SCAN. A nearly gapless cell's index can be a fifth from the others'.", "check_against_measurements": {"summary": "Against measurements on chalcogenide films and glasses, this method's mean error, and its root-mean-square error in a change, were: density 3% low and 4% (32 cases, and 1 with no value); Young's modulus 14% low and 20% (32 cases); index 7% high and 11% (18 cases); dielectric constant κ 4% high and 24% (8 cases, and 2 with no value); Tauc gap 22% low and 29% (27 cases). Over amorphous materials of all sorts, they were 1% high and 2% for 50 bond lengths, and 1% high and 13% for 53 coordination numbers. Between like materials the Tauc gap did no better than predicting no change. There were too few cases to judge dielectric constant κ. No formation energy or thermal conductivity was compared.", "properties": {"density": {"bar": "met", "least_change_taken_as_resolved": "10%"}, "Young's modulus": {"bar": "missed, with an error in a change of 20%, against a bar of 13% and 44% for predicting no change", "least_change_taken_as_resolved": "22%"}, "refractive index": {"bar": "missed, with an error in a change of 11%, against a bar of 3.5% and 22% for predicting no change", "least_change_taken_as_resolved": "13%"}, "mean bond length": {"bar": "missed, with an error in a change of 2.7% among films, against a bar of 2% and 22% for predicting no change", "least_change_taken_as_resolved": "4%"}, "mean coordination number": {"bar": "missed, with an error in a change of 13% (15% among films), against a bar of 10% and 69% for predicting no change", "least_change_taken_as_resolved": "17%"}}, "failed": {"Tauc gap, between like materials": "an error in a change of 29%, against a bar of 9% and 24% for predicting no change"}}, "doubts": ["Its gap in r²SCAN is under 0.25 eV on the spectrum's finer mesh, and defect levels often inflate such a cell's ε∞, which here is 20.4."], "atoms_in_the_cell": {"P": 7, "Sb": 27, "Te": 66}, "density_g_per_cm3": 5.72, "youngs_modulus_gpa": 22.048, "mean_coordination": 2.54, "mean_bond_length_angstrom": 2.837, "formation_energy_ev_per_atom": 0.038, "static_dielectric_constant": 46.048, "refractive_index": 4.978, "tauc_gap_ev": 0.704, "bulk_modulus_gpa": 18.884, "shear_modulus_gpa": 8.445, "electronic_dielectric_constant": 20.449, "hse06_gap_between_levels_at_gamma_ev": 0.909, "failures": [], "structure_from_the_learned_potential": {"cubic_cell_side_angstrom": 14.949, "positions_angstrom": {"P": [[4.306, 12.687, 9.585], [11.121, 11.029, 9.652], [4.239, 13.867, 12.823], [5.62, 3.338, 7.076], [6.158, 1.442, 8.132], [4.254, 11.959, 11.681], [9.209, 10.278, 8.772]], "Sb": [[0.072, 8.338, 12.657], [1.365, 9.652, 5.55], [8.541, 3.33, 10.58], [12.963, 4.783, 3.225], [8.928, 6.364, 1.205], [2.983, 0.109, 6.644], [6.858, 14.649, 12.313], [6.342, 3.268, 14.027], [11.261, 9.541, 13.332], [4.236, 8.702, 11.96], [3.449, 12.155, 3.573], [12.537, 1.894, 9.943], [13.058, 12.113, 6.22], [12.063, 4.955, 12.537], [1.497, 2.96, 2.282], [8.477, 3.384, 5.456], [10.272, 1.635, 14.039], [14.661, 14.565, 4.037], [1.625, 14.476, 12.627], [4.924, 7.618, 4.836], [1.385, 5.425, 5.774], [11.822, 8.963, 2.517], [2.061, 5.564, 10.241], [3.157, 6.0, 14.671], [0.846, 12.772, 9.095], [7.613, 10.462, 10.812], [6.679, 12.525, 6.295]], "Te": [[5.816, 4.372, 3.096], [4.693, 12.829, 0.113], [11.42, 13.985, 14.799], [3.025, 5.477, 3.22], [10.808, 0.807, 3.854], [7.744, 9.759, 3.527], [9.694, 0.753, 11.371], [11.138, 4.161, 6.15], [14.747, 11.662, 3.718], [7.329, 12.244, 13.993], [6.522, 8.926, 14.153], [1.81, 11.484, 11.926], [9.851, 10.415, 1.078], [3.112, 3.12, 7.314], [10.926, 10.224, 5.855], [4.56, 5.888, 12.084], [13.611, 13.678, 10.653], [6.269, 5.184, 8.666], [12.013, 2.369, 1.867], [5.78, 6.687, 0.81], [0.288, 2.788, 9.378], [14.776, 4.919, 1.031], [1.491, 13.551, 0.407], [7.387, 0.808, 14.924], [1.738, 8.414, 10.255], [6.775, 13.209, 9.478], [8.485, 8.032, 12.347], [10.314, 13.324, 2.274], [2.477, 0.244, 3.795], [11.4, 4.539, 9.819], [8.653, 1.76, 8.004], [12.158, 1.712, 6.972], [8.728, 3.797, 2.289], [5.781, 2.435, 11.362], [3.395, 11.944, 6.379], [9.299, 7.351, 3.884], [10.418, 11.914, 11.939], [13.612, 11.171, 14.063], [14.616, 0.701, 1.185], [5.991, 0.431, 5.803], [7.813, 6.034, 6.392], [9.512, 13.143, 5.963], [3.263, 0.03, 9.891], [0.055, 14.695, 7.072], [14.313, 9.23, 0.923], [14.377, 7.449, 4.789], [6.298, 12.619, 3.384], [11.306, 13.352, 8.565], [0.461, 5.476, 12.585], [14.429, 10.421, 7.994], [12.531, 8.118, 11.158], [3.715, 2.244, 0.032], [2.671, 8.772, 14.542], [2.059, 2.419, 12.679], [3.232, 9.235, 3.214], [13.007, 2.283, 13.045], [11.941, 7.788, 6.964], [9.226, 4.547, 13.352], [6.777, 9.429, 6.213], [14.754, 3.016, 4.679], [9.748, 7.858, 8.914], [14.637, 5.307, 8.332], [3.117, 7.581, 7.037], [11.73, 6.725, 0.753], [5.334, 1.749, 2.691], [5.661, 9.052, 9.337]]}}, "structure_relaxed_by_dft": {"cubic_cell_side_angstrom": 15.128, "positions_angstrom": {"P": [[4.313, 13.092, 9.697], [11.263, 11.129, 9.734], [4.161, 14.112, 12.96], [5.382, 3.629, 6.882], [6.122, 1.797, 7.885], [4.15, 12.245, 11.745], [9.387, 10.491, 8.745]], "Sb": [[0.249, 8.456, 12.865], [1.37, 9.68, 5.703], [8.67, 3.524, 10.692], [13.0, 4.719, 3.184], [9.025, 6.648, 1.236], [2.816, 0.27, 6.746], [6.773, 15.074, 12.319], [6.587, 3.432, 14.29], [11.332, 9.463, 13.368], [4.703, 9.091, 12.356], [3.426, 12.13, 3.557], [12.611, 1.822, 10.085], [13.293, 12.268, 6.315], [12.297, 5.006, 12.548], [1.116, 2.617, 1.93], [8.709, 3.553, 5.397], [10.479, 1.614, 14.271], [14.877, 14.771, 4.153], [1.626, 14.702, 13.007], [4.737, 7.375, 4.433], [1.392, 5.317, 6.01], [12.151, 8.893, 2.563], [2.242, 5.772, 10.478], [3.358, 6.389, 15.073], [0.878, 13.04, 9.21], [7.714, 10.586, 10.737], [6.825, 12.444, 6.428]], "Te": [[6.159, 3.917, 2.688], [4.539, 13.046, 0.107], [11.214, 14.017, 15.019], [3.028, 5.237, 3.668], [11.005, 0.348, 4.083], [8.056, 9.864, 3.452], [9.607, 0.902, 11.546], [11.331, 4.382, 6.043], [14.857, 11.905, 3.805], [7.175, 12.326, 14.419], [6.948, 9.538, 14.162], [1.697, 11.721, 11.853], [9.771, 10.013, 1.178], [2.95, 3.198, 7.612], [11.32, 10.183, 5.91], [5.003, 6.263, 12.751], [13.71, 13.924, 10.696], [6.141, 5.35, 8.527], [12.042, 2.051, 2.072], [5.746, 6.94, 1.627], [0.227, 2.654, 9.825], [14.627, 4.642, 0.826], [1.341, 13.474, 0.436], [7.479, 0.863, 0.115], [1.836, 8.556, 10.439], [6.768, 13.621, 9.649], [8.738, 8.068, 11.646], [9.72, 13.805, 2.162], [2.571, 0.193, 3.874], [11.465, 4.492, 9.851], [8.63, 2.017, 8.036], [12.465, 1.984, 6.89], [8.973, 3.936, 2.32], [5.777, 2.61, 11.675], [3.233, 11.852, 6.356], [9.505, 7.394, 3.963], [10.607, 11.902, 12.056], [13.536, 11.125, 14.294], [14.527, 0.363, 1.152], [5.848, 0.383, 5.819], [7.708, 6.157, 6.218], [9.603, 13.057, 6.169], [3.244, 0.204, 10.084], [15.064, 15.028, 7.11], [14.603, 9.356, 0.996], [14.452, 7.299, 4.428], [6.312, 12.541, 3.563], [11.463, 13.49, 8.761], [0.847, 5.62, 12.95], [14.696, 10.659, 8.172], [12.845, 8.1, 11.408], [3.989, 3.092, 0.337], [2.954, 9.274, 14.553], [2.161, 2.37, 13.498], [2.896, 9.221, 3.171], [13.119, 2.163, 13.068], [12.79, 7.889, 6.618], [9.607, 4.827, 13.428], [6.983, 9.576, 6.494], [14.988, 2.994, 4.496], [9.847, 8.051, 9.014], [14.913, 5.266, 9.048], [2.983, 7.636, 7.043], [11.867, 6.696, 0.779], [6.539, 1.051, 2.973], [5.692, 9.47, 9.009]]}}, "run_times": ["melt and quench on a learned NEP in LAMMPS, and an anneal on PET-MAD-S 1.6, 6 runs (100 atoms): 1,023 to 1,690 s each on 4 vCPUs (AMD EPYC).", "r²SCAN+rVV10 relaxation in VASP, 6 runs (100 atoms): 760 to 2,750 s each on 16 vCPUs (AMD EPYC, Intel Xeon).", "r²SCAN response to a field in VASP, with no result, 2 runs: 111 to 16,643 s each on 16 vCPUs (AMD EPYC).", "r²SCAN+rVV10 elastic constants in VASP, 6 runs (100 atoms): 878 to 1,295 s each on 16 vCPUs (AMD EPYC, Intel Xeon).", "HSE06 levels in VASP, 4 runs (100 atoms): 221 to 290 s each on 16 vCPUs (AMD EPYC).", "r²SCAN optical spectrum in VASP, 4 runs (100 atoms): 658 to 784 s each on 16 vCPUs (AMD EPYC, Intel Xeon).", "r²SCAN response to a field in VASP, 2 runs (100 atoms): 2,379 to 8,202 s each on 16 vCPUs (AMD EPYC, Intel Xeon).", "r²SCAN+rVV10 force constants in VASP, 2 runs (100 atoms): 612 to 709 s each on 16 vCPUs (Intel Xeon)."]}